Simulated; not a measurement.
{"material": "amorphous Zr₇₃Hf₁₉Si₈ oxide", "nominal_atomic_percent": {"Hf": 6.33, "O": 66.67, "Si": 2.67, "Zr": 24.33}, "how_its_cells_were_made": "The learned potential PET-MAD-S 1.6 cooled 6 melts of about 100 atoms (starting temperature 3400 to 4100 K) at 76 to 260 K/ps, with its pressure corrected to DFT's, to 45% of their starting temperature, and then to 300 K in a few ps. VASP, in r²SCAN+rVV10 without spin, then relaxed each glass's atoms and volume at 0 K. Springs kept the hot anions from pairing. So fast a quench leaves more disorder than a real glass has, and the composition may really crystallise or unmix.", "cell": "Number 2 of 6. One cell's values scatter about the glass's.", "atoms_in_the_cell": {"Hf": 7, "O": 68, "Si": 2, "Zr": 25}, "structure": {"method": "A learned potential's quench, last relaxed in r²SCAN+rVV10 by our DFT code.", "cubic_cell_side_angstrom": 10.918, "positions_angstrom": {"Hf": [[1.7, 5.16, 6.83], [3.28, 2.85, 0.86], [6.42, 3.09, 3.38], [3.99, 0.13, 9.7], [0.02, 9.4, 9.07], [5.5, 8.66, 10.59], [2.41, 7.55, 2.57]], "O": [[0.79, 4.15, 5.33], [0.68, 10.23, 7.29], [1.45, 7.12, 6.47], [8.68, 4.73, 9.17], [0.78, 8.15, 3.76], [10.06, 0.85, 0.93], [2.97, 9.56, 5.7], [9.01, 9.76, 2.73], [8.07, 4.31, 3.22], [3.62, 4.72, 6.31], [7.04, 5.05, 0.43], [3.99, 8.77, 3.5], [7.9, 1.81, 7.7], [4.25, 4.47, 10.88], [9.4, 10.63, 8.76], [8.41, 7.26, 10.15], [10.84, 5.01, 7.9], [9.78, 3.41, 1.06], [3.98, 7.43, 1.08], [5.23, 6.72, 9.9], [10.69, 1.85, 7.1], [2.21, 3.34, 2.59], [2.03, 3.37, 7.93], [1.4, 0.0, 9.74], [6.55, 7.74, 1.11], [2.88, 5.64, 8.68], [2.23, 9.44, 1.76], [5.97, 10.64, 2.77], [0.14, 0.43, 4.83], [7.15, 6.83, 7.57], [1.63, 3.62, 0.07], [10.37, 5.71, 0.27], [2.23, 1.65, 6.04], [5.21, 2.27, 1.81], [10.37, 2.74, 3.69], [8.57, 0.73, 4.86], [4.85, 7.42, 5.62], [8.04, 1.76, 10.59], [7.38, 10.05, 10.87], [0.91, 0.82, 2.62], [1.81, 6.3, 1.1], [6.05, 1.72, 4.97], [8.79, 7.15, 2.12], [9.95, 9.12, 5.55], [5.76, 1.2, 9.94], [5.72, 9.85, 8.9], [7.79, 10.04, 6.87], [5.25, 4.84, 2.85], [3.35, 2.13, 9.69], [7.75, 1.69, 2.51], [4.9, 10.35, 0.63], [7.62, 8.45, 4.62], [3.33, 0.24, 7.82], [2.9, 0.84, 0.88], [5.94, 4.28, 8.24], [6.15, 4.28, 5.11], [3.49, 8.89, 9.87], [5.33, 10.06, 5.45], [9.83, 7.98, 8.01], [10.43, 2.35, 9.62], [10.46, 5.5, 2.98], [3.4, 0.99, 3.92], [2.98, 6.15, 3.8], [4.75, 2.32, 7.2], [0.96, 7.54, 9.53], [9.3, 6.52, 5.28], [8.61, 3.8, 6.22], [10.48, 9.26, 0.18]], "Si": [[9.58, 2.13, 0.05], [4.31, 8.83, 5.11]], "Zr": [[7.37, 0.18, 8.91], [7.1, 10.38, 4.4], [4.07, 0.85, 5.95], [0.8, 4.56, 1.53], [1.4, 2.09, 4.24], [2.82, 7.0, 10.16], [8.74, 5.19, 1.47], [9.77, 4.51, 4.64], [9.7, 0.17, 6.49], [10.15, 6.33, 9.32], [6.93, 5.78, 9.2], [1.0, 10.77, 0.86], [9.76, 0.88, 3.12], [1.08, 8.85, 5.75], [9.62, 7.87, 3.8], [3.89, 10.62, 2.44], [1.58, 1.43, 8.07], [5.33, 5.87, 1.12], [8.56, 8.64, 0.79], [4.57, 5.6, 4.85], [6.56, 0.91, 0.96], [9.59, 3.33, 7.99], [6.57, 3.03, 6.64], [8.3, 8.03, 6.57], [3.92, 3.83, 8.65]]}}, "density": {"method": "The volume that VASP's r²SCAN+rVV10 gave after the learned potential's quench.", "known_error": "It was 4% from the measured density (root mean square) in 45 oxide glasses and dense films.", "g_per_cm3": 5.96}, "thermal_conductivity": {"method": "Calculated by the harmonic theory of Allen and Feldman, in r²SCAN+rVV10 without spin, by our plane-wave PAW DFT code. That relaxed the cell's atoms again at its volume, to 0.003 eV/Å, and found its force constants by perturbation theory, at 500 eV and Γ. They were interpolated to 4×4×4 wavevectors, with the long-ranged forces of the Born charges. A mode's diffusivity sums its couplings to the others by the heat flux, and we gave that sum's delta function a Gaussian's standard deviation of 1.1 meV, which is four spacings of the lower half of the modes. The modes have Bose–Einstein statistics, and the structure is frozen at every temperature. Anharmonicity, the long free paths of sound waves, any electrons' heat and a film's interfaces are left out.", "known_error": "It usually reads low, and it failed its check on films. For about 55 bulk oxide glasses at room temperature, it gave a median 0.8 of the measured value, and 0.65 to 1.1 for eight in ten. About a quarter of those were measured as diffusivities, which we multiplied by our own heat capacities. For 19 oxide and nitride films the median was 0.8 too, but that range was 0.5 to 1.6, and it predicted the changes between one laboratory's films no better than assuming none. In–Zn and In–Ga–Zn oxides read 0.45 to 0.75, and no oxide of Hf or Zr could be checked. Other temperatures are nearly unchecked, and the cold values can be much lower still, as Si₃N₄'s was at 100 K.", "at_300_k_w_per_m_k": 0.915, "along_x_y_and_z_at_300_k_w_per_m_k": [0.915, 0.874, 0.957], "by_temperature_w_per_m_k": {"100 K": 0.439, "150 K": 0.623, "200 K": 0.756, "250 K": 0.85, "300 K": 0.915, "400 K": 0.997, "500 K": 1.04, "600 K": 1.07}}, "dielectric_response": {"method": "Perturbation theory in r²SCAN+rVV10 by our DFT code, on a shifted 2×2×2 mesh, with the ions' part from the harmonic modes at Γ. One soft mode can dominate that part in a cell.", "known_error": "These weren't themselves checked against measurements. In 356 oxide cells both constants were a median 2% above those of a method in VASP, whose static constant erred by about 25% against measured oxides. That one was 1.6 to 1.8 times too high for five of nine films with much La or Zr, and only 0.4 to 0.6 of the four highest measured constants, those of Nb₂O₅, SrTa₂O₆, LaLuO₃ and a bismuth borate.", "electronic_dielectric_constant": 4.43, "static_dielectric_constant": 23.9, "mean_born_charges_e": {"Hf": 5.12, "O": -2.54, "Si": 3.59, "Zr": 5.18}}, "notes_on_the_results": {"remarks": ["1 of the 6 melts showed Bragg peaks at first, and ended amorphous only when cooled again, faster."]}, "run_times": ["r²SCAN+rVV10 relaxation, perturbation theory with a field and Allen–Feldman sums in our DFT code (102 atoms): 617 s on 16 vCPUs (AMD EPYC)."]}